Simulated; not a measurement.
{"formula": "K8Bi2Te", "space_group": "Immm", "property": "refractive index and optical absorption", "method": {"name": "r²SCAN+rVV10 by independent particles, moved to HSE06's gap, without excitons, local fields, phonons or spin–orbit coupling", "program": "dft", "known_error": "In our test on PbTe, whose gap spin–orbit coupling nearly closes, this method falsely made it a solar cell of 28% efficiency."}, "notes": ["If p, d or f levels of Bi and Te form a band edge, spin–orbit coupling mixes them, which can shrink the spread between polarisations.", "The onsets share the error of HSE06's gap. In our tests on 56 compounds of Tl, Pb or Bi, HSE06 without spin–orbit coupling missed the measured gap by 0.5 eV on average, and was usually too wide.", "The remaining notes are on the crystal's structure and ground state.", "The ground state's two gaps alone don't show whether spin–orbit coupling has inverted the bands.", "Without spin–orbit coupling, the gap in r²SCAN+rVV10 of a compound of Pb, Bi or Po can be far wider than the real one, as it is in PbTe and Bi₂Te₃.", "With spin–orbit coupling a gap in r²SCAN+rVV10 is usually too narrow, unless the bands are inverted, so it needn't be nearer the real one than the gap without."], "caution": "Some of these results are doubtful; see the notes after them.", "structure": {"cell": {"a": 5.971, "b": 8.34, "c": 17.954}, "sites": [["K", "4g", 0, 0.2749, 0], ["K", "4i", 0, 0, 0.1842], ["K", "8l", 0, 0.2363, 0.3488], ["Bi", "4j", 0.5, 0, 0.3208], ["Te", "2b", 0, 0.5, 0.5]], "relaxed_in": "r²SCAN+rVV10", "starting_structure": "a calculated one from the Alexandria database"}, "values": {"refractive_index_at_long_wavelengths": 2.53, "electronic_permittivity": 6.38, "refractive_index_at_589_nm": 3.0, "refractive_index_at_589_nm_by_polarisation": {"along a": 2.96, "along b": 2.92, "along c": 3.14}, "birefringence_at_long_wavelengths": 0.02, "birefringence_at_589_nm": 0.216, "abbe_number": null, "onset_of_direct_absorption_at_1_per_μm_eV": 0.98, "onset_above_band_gap_eV": 0.22, "onset_of_direct_absorption_at_10_per_μm_eV": 1.95, "direct_absorption_at_589_nm_per_μm": 15, "efficiency_of_an_ideal_solar_cell_0.5_μm_thick_by_direct_absorption_percent": 22.1}, "ground_state": {"method": "r²SCAN+rVV10", "program": "dft", "energy_above_hull_meV_per_atom": 7, "magnetic_order": "none"}, "notes_on_the_results": {"notes": ["Spin–orbit coupling takes much of HSE06's gap, so this spectrum, which lacks it, may be far from the real one.", "Every transition is moved up by 0.11 eV, which makes the least direct gap 0.79 eV, as in HSE06. The band gap in HSE06 is 0.77 eV, and without phonons nothing is absorbed between the two.", "The transition across r²SCAN+rVV10's least direct gap, at Γ, is allowed: its Kane energy 2|p|²/m is 1.15 eV, as a mean over polarisations (3.4 along a, 0.00 along b and 0.00 along c).", "Some polarisation reaches 1 per μm at 0.82 eV, and at 1.18 eV all of them do, a spread of 0.36 eV. By axis, it is first reached at 0.82 eV along a, 1.02 eV along b and 1.18 eV along c.", "Up to 8 eV, the mean ε₂, smoothed by 0.1 eV, has peaks of 6.0 at 2.4 eV and 7.3 at 4.0 eV.", "Light of 589 nm lies above the direct gap, so the index there is the real part of a complex one, which we haven't tested and which can change fast with the wavelength. The mean index doesn't rise from 656 nm to 486, where it is 2.93 and 2.61, so it has no Abbe number.", "Sunlight (AM1.5G) offers 56.6 mA/cm² above the band gap of 0.77 eV, of which a film 500 nm thick on a mirror, with no reflection at its front, absorbs 49.8. With only the radiative loss of a perfect absorber with that gap, a film's efficiency would be 22.1%.", "Spin–orbit coupling, which is left out, narrows the least direct gap by 0.36 eV, and may move the onsets by as much. A solar cell's efficiency could be far from this one.", "Spin–orbit coupling may invert these bands, which would make this spectrum's edge false."]}, "run_times": {"this_property": ["HSE06 single point with band energies (11 atoms, 48 k-points, bands at 2 k-points): 18 s on 32 vCPUs (AMD EPYC).", "r²SCAN+rVV10 single point with independent-particle optics (11 atoms, 72 k-points, 134 bands, k·p interpolation between the k-points): 48 s on 4 vCPUs (AMD EPYC).", "r²SCAN+rVV10 single point with independent-particle optics (11 atoms, 72 k-points, 1 k-point for the optics, 20 empty bands): 35 s on 4 vCPUs (AMD EPYC).", "Together these used 15 vCPU-minutes."]}}